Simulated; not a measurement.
{"formula": "Si", "space_group": "P2_1/m", "property": "orbital make-up of the electronic states", "method": {"name": "r²SCAN, with Löwdin's projections of the states", "program": "our DFT code", "known_error": "In our tests on 61 crystals, our DFT code and VASP agreed within 0.05 eV on a centre and 1 point on a share nine times in ten, but another choice of orbitals often changes a share by 10 to 60% of itself, and typically moves a centre by 0.1 eV, or by 0.3 for an early metal's d and 0.7 for a metal's p."}, "notes": ["Our DFT code projects the states on free atoms' orbitals, made orthogonal by Löwdin's method, and our own script averages over energy, so counts and shares are approximate.", "A shell's centre is the mean energy of the middle 80% of its filled states, over all its element's atoms, and its marks are the means around their 10% and 90% points. Its count includes its share of the bonds, so a formally empty shell has one too.", "Energies are from the valence-band top, and states are counted down to −17 eV. A shell may have gaps between its marks, so its centre is a mean and needn't be a level. Weight in a distant band can pull a mark far out, and the centre too.", "The shares of the highest filled and the lowest empty state are means over any states that are degenerate with them. Those within 0.3 eV can differ, since a flatter band nearby can outweigh that state."], "caution": "Some of these results are doubtful; see the notes after them.", "values": {"filled_shells": {"Si 3p": {"electrons_per_atom": 2.8, "centre_eV": -3.86, "lower_mark_eV": -8.8, "upper_mark_eV": -1.4}}, "shares_within_0.3_eV_of_the_valence_band_top_percent": {"Si 3p": 94, "the rest": 6}, "shares_within_0.3_eV_of_the_conduction_band_bottom_percent": {"Si 3p": 59, "the rest": 41}, "shares_of_the_highest_filled_state_percent": {"Si 3p": 94, "the rest": 6}, "shares_of_the_lowest_empty_state_percent": {"Si 3p": 53, "the rest": 47}}, "structure": {"cell": {"a": 6.138, "b": 3.848, "c": 9.097, "beta": 105.01}, "sites": [["Si", "2e", 0.0427, 0.25, 0.309], ["Si", "2e", 0.0881, 0.25, 0.0604], ["Si", "2e", 0.1937, 0.25, 0.7027], ["Si", "2e", 0.3864, 0.25, 0.5052], ["Si", "2e", 0.3966, 0.25, 0.9642]], "relaxed_in": "r²SCAN", "starting_structure": "a calculated one from the Open Quantum Materials Database"}, "ground_state": {"method": "r²SCAN", "program": "our DFT code", "energy_above_hull_meV_per_atom": 94, "magnetic_order": "none"}, "notes_on_the_results": {"notes": ["The rest of the states lies in shells that aren't named, such as most elements' outer s, or in no orbital, as between the atoms. At the conduction-band bottom it is so large that the named shells are a poor description.", "The remaining notes are on the crystal's structure and ground state.", "The crystal lies 94 meV per atom above another structure of this formula, a measured one (COD 4104917) in space group Fd-3m.", "In r²SCAN, a gap as narrow as this crystal's is often half the real one, or less."]}, "run_times": {"this_property": ["Our DFT code, r²SCAN single point with density of states (10 atoms, 160 k-points, 1,050-point k-mesh for the density of states): 14 s on 16 vCPUs (AMD EPYC)."]}}